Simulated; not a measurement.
{"formula": "LaB6", "space_group": "Pm-3m", "property": "plasma frequency and Fermi velocity", "method": {"name": "r²SCAN", "program": "The DFT code and BoltzTraP2 26.3.1", "known_error": "In our tests on 28 metals, its plasma frequencies missed the measured ones by 13% in the median and were mostly too high, most of all in the magnets Fe and FeSn, at 1.7 and 2.6 times the measured."}, "notes": ["BoltzTraP2 interpolated the bands from 110 irreducible k-points. The sums over the Fermi surface are at 300 K, without spin–orbit coupling. The plasma frequency is Drude's, unscreened. All electrons are taken to have one mean free path λ, which isn't calculated. Correlations that make electrons heavier are left out."], "structure": {"cell": {"a": 4.153}, "sites": [["La", "1a", 0, 0, 0], ["B", "6f", 0.2, 0.5, 0.5]], "relaxed_in": "r²SCAN", "starting_structure": "a measured one from the Crystallography Open Database"}, "values": {"plasma_frequency_eV": 5.42, "rms_fermi_velocity_1e5_m_per_s": 10.0, "resistivity_times_mean_free_path_1e-16_ohm_m2": 17.4}, "measured": ["Measured: plasma energy 4.3 eV (single crystal, conduction electrons, interband contribution separated, reflectivity).", "Measured: plasma energy 4.2 eV (single crystal, conduction electrons, free-electron part of permittivity zero, Kramers-Kronig of reflectivity)."], "ground_state": {"method": "r²SCAN", "program": "dft", "energy_above_hull_meV_per_atom": 0, "magnetic_order": "none"}, "run_times": {"this_property": ["r²SCAN single point with band energies, 3 runs (7 atoms, 686 k-points): from 2 s (bands at 56 k-points) to 12 s (bands at 320 k-points) on 4 vCPUs, summing to 16 s.", "BoltzTraP2, band interpolation and Boltzmann transport, 2 runs (7 atoms, 3 bands): 7 s (56 irreducible k-points) and 9 s (110 irreducible k-points) on 4 vCPUs (Intel Xeon).", "Together these used 2.1 vCPU-minutes."]}}